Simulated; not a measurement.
{"material": "amorphous As₃₇Sb₂₂Te₄₁", "family": "infrared chalcogenide glasses", "design": {"base": "Te", "second": "Sb", "second_percent": 22, "third": "As", "third_percent": 37, "fourth": null, "fourth_percent": 0}, "nominal_atomic_percent": {"As": 37.0, "Sb": 22.0, "Te": 41.0}, "method": "One cell of this glass, which learned potentials quenched from the melt and DFT then relaxed. One cell's values scatter about the glass's. The melts were cooled under a load, which was chosen to bring six trial glasses near their measured densities. So fast a quench leaves more disorder than a real glass has, and the composition may really crystallise or unmix. VASP then calculated the cells in r²SCAN+rVV10 at one k-point, without spin. A cell counts as relaxed if no force is over 0.15 eV/Å. A learned potential proposes how the ions follow a strain or a field, and directions in which it slides are pinned. That can leave one cell's modulus a fifth too high. The moduli are Voigt's averages, an upper bound. Neighbours are counted within 0.4 Å of the sum of their covalent radii but not across four-membered rings, and their means are over the atoms. The mean bond length averages each kind of bond's median. The formation energy is from the elements' crystals and molecules, whose runs had their own cutoff and k-meshes, with no correction. The electrons' responses are plain r²SCAN's. The spectrum is of independent electrons on a finer mesh, with the empty bands raised by HSE06's shift. Tauc's line is fitted where α is 100,000 to 400,000 per cm. The index is at 1550 nm, from that spectrum alone. The index leaves out the defects' absorption, below the Tauc gap or under 0.25 eV in r²SCAN. A nearly gapless cell's index can be a fifth from the others'.", "check_against_measurements": {"summary": "Against measurements on chalcogenide films and glasses, this method's mean error, and its root-mean-square error in a change, were: density 3% low and 4% (32 cases, and 1 with no value); Young's modulus 14% low and 20% (32 cases); index 7% high and 11% (18 cases); dielectric constant κ 4% high and 24% (8 cases, and 2 with no value); Tauc gap 22% low and 29% (27 cases). Over amorphous materials of all sorts, they were 1% high and 2% for 50 bond lengths, and 1% high and 13% for 53 coordination numbers. Between like materials the Tauc gap did no better than predicting no change. There were too few cases to judge dielectric constant κ. No formation energy or thermal conductivity was compared.", "properties": {"density": {"bar": "met", "least_change_taken_as_resolved": "10%"}, "Young's modulus": {"bar": "missed, with an error in a change of 20%, against a bar of 13% and 44% for predicting no change", "least_change_taken_as_resolved": "22%"}, "refractive index": {"bar": "missed, with an error in a change of 11%, against a bar of 3.5% and 22% for predicting no change", "least_change_taken_as_resolved": "13%"}, "mean bond length": {"bar": "missed, with an error in a change of 2.7% among films, against a bar of 2% and 22% for predicting no change", "least_change_taken_as_resolved": "4%"}, "mean coordination number": {"bar": "missed, with an error in a change of 13% (15% among films), against a bar of 10% and 69% for predicting no change", "least_change_taken_as_resolved": "17%"}}, "failed": {"Tauc gap, between like materials": "an error in a change of 29%, against a bar of 9% and 24% for predicting no change"}}, "atoms_in_the_cell": {"As": 36, "Sb": 22, "Te": 40}, "density_g_per_cm3": 5.575, "youngs_modulus_gpa": 20.622, "mean_coordination": 2.714, "mean_bond_length_angstrom": 2.727, "formation_energy_ev_per_atom": 0.064, "refractive_index": 4.71, "tauc_gap_ev": 0.705, "bulk_modulus_gpa": 17.913, "shear_modulus_gpa": 7.882, "hse06_gap_between_levels_at_gamma_ev": 0.456, "failures": ["It gave no response to a field. Its gap in r²SCAN is under 0.25 eV, which is too narrow for a finite field."], "structure_from_the_learned_potential": {"cubic_cell_side_angstrom": 14.473, "positions_angstrom": {"As": [[6.197, 1.21, 3.979], [8.227, 14.433, 4.527], [8.418, 9.56, 8.222], [10.572, 8.124, 5.488], [13.54, 7.327, 13.475], [11.382, 3.401, 3.891], [9.526, 3.605, 12.377], [0.915, 4.095, 0.671], [13.38, 0.274, 4.02], [0.1, 2.425, 9.368], [6.524, 9.044, 6.772], [1.711, 11.931, 5.029], [13.78, 3.216, 6.437], [8.624, 1.457, 1.063], [1.621, 8.102, 11.802], [10.086, 3.288, 0.302], [10.26, 10.061, 12.961], [12.392, 5.048, 5.461], [7.581, 12.915, 6.371], [0.433, 5.908, 11.888], [2.577, 8.122, 14.112], [0.602, 7.466, 0.905], [9.901, 10.474, 5.799], [4.732, 10.53, 7.602], [3.793, 5.972, 14.031], [2.099, 4.44, 13.034], [6.95, 2.858, 2.295], [9.822, 7.609, 7.77], [1.453, 12.914, 2.738], [5.044, 2.042, 0.777], [3.247, 14.457, 3.5], [7.627, 10.156, 4.828], [12.015, 1.664, 5.588], [1.292, 2.741, 5.045], [14.29, 2.392, 3.16], [5.235, 14.398, 2.059]], "Sb": [[5.877, 5.812, 3.259], [7.563, 8.851, 10.635], [10.99, 12.072, 0.124], [13.689, 13.508, 11.083], [8.229, 5.443, 7.587], [7.299, 1.605, 9.92], [3.315, 0.488, 11.065], [11.072, 11.525, 3.629], [9.009, 1.773, 6.492], [6.856, 12.382, 13.293], [14.052, 8.656, 4.482], [4.964, 10.114, 10.29], [2.828, 8.026, 7.384], [12.236, 1.793, 14.241], [5.059, 13.263, 7.295], [7.589, 8.722, 0.896], [9.606, 6.281, 12.584], [12.653, 9.815, 11.671], [1.941, 5.427, 4.806], [12.886, 8.843, 7.969], [2.163, 11.518, 13.106], [14.268, 9.87, 1.845]], "Te": [[10.786, 14.301, 12.687], [14.113, 12.458, 13.907], [12.023, 3.412, 11.69], [5.869, 13.589, 10.259], [5.169, 3.133, 11.328], [0.946, 5.878, 7.504], [6.319, 2.344, 7.42], [3.625, 13.815, 13.729], [11.389, 9.225, 1.973], [13.238, 11.547, 5.467], [0.992, 9.915, 8.339], [1.332, 1.527, 1.19], [0.926, 13.947, 6.558], [8.341, 12.166, 1.265], [1.905, 12.583, 10.196], [9.223, 13.814, 8.196], [8.925, 11.644, 11.358], [11.931, 11.21, 9.245], [12.876, 0.594, 8.672], [0.534, 1.504, 11.89], [5.262, 8.504, 2.525], [7.439, 6.036, 14.366], [12.307, 7.329, 10.333], [3.265, 4.905, 1.952], [4.483, 12.317, 4.575], [11.408, 0.253, 2.271], [2.797, 10.976, 1.604], [3.882, 7.427, 10.625], [2.412, 8.618, 4.575], [13.753, 5.917, 3.401], [10.262, 3.763, 8.545], [5.673, 9.83, 13.538], [3.418, 4.148, 9.388], [8.39, 7.701, 4.023], [2.489, 1.704, 8.189], [11.635, 6.056, 0.232], [7.13, 6.003, 10.146], [8.907, 4.015, 4.491], [6.925, 1.334, 13.538], [4.769, 5.312, 5.749]]}}, "structure_relaxed_by_dft": {"cubic_cell_side_angstrom": 14.615, "positions_angstrom": {"As": [[6.298, 1.159, 3.989], [8.33, 14.565, 4.611], [8.539, 9.648, 8.362], [10.69, 8.19, 5.694], [13.611, 7.378, 13.589], [11.443, 3.446, 3.856], [9.63, 3.626, 12.467], [1.169, 4.28, 0.932], [13.324, 0.218, 3.912], [0.11, 2.557, 9.647], [6.631, 9.125, 6.915], [1.626, 12.222, 4.97], [13.671, 3.099, 6.575], [8.729, 1.401, 0.989], [1.611, 8.178, 11.953], [10.156, 3.281, 0.265], [10.343, 10.147, 13.095], [12.486, 5.059, 5.475], [7.705, 13.008, 6.464], [0.441, 5.954, 12.045], [2.554, 8.263, 14.27], [0.553, 7.542, 0.868], [9.949, 10.548, 5.822], [4.837, 10.637, 7.646], [3.828, 6.153, 14.072], [2.119, 4.519, 13.277], [7.067, 2.77, 2.262], [9.902, 7.648, 7.962], [1.532, 13.151, 2.657], [5.136, 1.991, 0.69], [3.342, 0.062, 3.475], [7.639, 10.22, 4.892], [11.968, 1.623, 5.494], [1.075, 2.438, 5.243], [14.346, 2.323, 3.223], [5.315, 14.516, 2.014]], "Sb": [[6.263, 6.084, 3.478], [7.606, 8.9, 10.74], [11.041, 12.218, 0.089], [13.842, 13.71, 11.174], [8.253, 5.532, 7.664], [7.327, 1.629, 10.018], [3.335, 0.467, 11.235], [11.123, 11.558, 3.627], [9.016, 1.801, 6.599], [6.889, 12.448, 13.407], [14.17, 8.674, 4.497], [5.028, 10.227, 10.338], [2.888, 8.112, 7.546], [12.285, 1.757, 14.309], [5.182, 13.397, 7.369], [7.619, 8.775, 0.73], [9.75, 6.284, 12.774], [12.782, 9.853, 11.873], [2.163, 5.483, 4.917], [13.03, 9.207, 8.005], [2.241, 11.573, 13.251], [14.351, 9.935, 1.864]], "Te": [[10.846, 14.416, 12.781], [14.249, 12.446, 13.946], [12.159, 3.46, 11.802], [5.961, 13.726, 10.362], [5.236, 3.126, 11.509], [1.081, 5.88, 7.543], [6.312, 2.307, 7.501], [3.59, 13.934, 13.891], [11.539, 9.164, 2.062], [13.313, 11.652, 5.433], [1.052, 10.052, 8.428], [1.379, 1.634, 1.304], [0.942, 14.397, 6.321], [8.376, 12.161, 1.23], [1.9, 12.734, 10.34], [9.337, 14.017, 8.271], [8.959, 11.696, 11.469], [12.151, 11.473, 9.517], [13.078, 0.738, 8.793], [0.608, 1.555, 12.083], [5.416, 8.623, 2.583], [7.476, 6.039, 14.433], [12.568, 7.475, 10.264], [3.543, 5.026, 1.85], [4.478, 12.533, 4.646], [11.29, 0.316, 2.251], [2.841, 11.112, 1.634], [3.857, 7.565, 10.684], [2.417, 8.393, 4.609], [13.937, 5.974, 3.495], [10.253, 3.755, 8.578], [5.665, 9.85, 13.592], [3.47, 4.249, 9.614], [8.599, 7.872, 4.011], [2.457, 1.914, 8.441], [11.779, 6.028, 0.248], [7.185, 6.034, 10.227], [8.918, 3.918, 4.433], [6.998, 1.249, 13.605], [4.983, 5.571, 5.909]]}}, "run_times": ["melt and quench on a learned NEP in LAMMPS, and an anneal on PET-MAD-S 1.6, 6 runs (98 to 102 atoms): 681 to 878 s each on 4 vCPUs (AMD EPYC, Intel Xeon).", "r²SCAN+rVV10 relaxation in VASP, 6 runs (98 to 102 atoms): 730 to 2,977 s each on 16 vCPUs (AMD EPYC, Intel Xeon).", "r²SCAN response to a field in VASP (98 atoms): 2,263 s on 16 vCPUs (Intel Xeon).", "r²SCAN+rVV10 elastic constants in VASP, 6 runs (98 to 102 atoms): 974 to 1,740 s each on 16 vCPUs (AMD EPYC, Intel Xeon).", "HSE06 levels in VASP, 4 runs (98 to 102 atoms): 134 to 435 s each on 16 vCPUs (AMD EPYC, Intel Xeon).", "r²SCAN optical spectrum in VASP, 4 runs (98 to 102 atoms): 407 to 727 s each on 16 vCPUs (AMD EPYC, Intel Xeon).", "r²SCAN response to a field in VASP, with no result, 3 runs: 140 to 8,031 s each on 16 vCPUs (AMD EPYC, Intel Xeon)."]}